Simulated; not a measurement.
{"formula": "Co3FeS4", "space_group": "P-43m", "property": "electric field gradients and quadrupole couplings", "method": {"name": "r²SCAN", "program": "dft", "known_error": "In our tests on 74 crystals, none a known magnet or with a U, 83 quadrupole couplings lay typically 10% from the measured ones, but small ones can be far off, and in four salts with nearly degenerate d orbitals Fe's Mössbauer splittings were mostly 1.6 to 3 times too large."}, "notes": ["The gradients are for atoms at rest. Vzz is the tensor's principal value of largest size. A coupling is the size of eQVzz/h, for the isotope's tabulated quadrupole moment Q (Stone, IAEA, INDC(NDS)-0833, 2021).", "The gradients are those of the magnetic state, whose order, uneven filling of the orbitals or slight distortion can give a site a gradient or an asymmetry that the structure's symmetry forbids. Where it makes a site's atoms differ, the largest is given. An NQR line leaves out the hyperfine field of that order, which would split it.", "The remaining notes are on the crystal's structure and ground state.", "Without a U, r²SCAN can turn an insulating sulfide or selenide with moments into a metal, as r²SCAN did GaV₄S₈ in our tests, though most such metals had no gap in HSE06 either.", "r²SCAN can give a metal moments that are too large, or that the real one lacks, and can choose the wrong order."], "caution": "Some of these results are doubtful; see the notes after them.", "structure": {"cell": {"a": 5.256}, "sites": [["Co", "3c", 0, 0.5, 0.5], ["Fe", "1b", 0.5, 0.5, 0.5], ["S", "4e", 0.2546, 0.2546, 0.2546]], "relaxed_in": "r²SCAN", "starting_structure": "a calculated one from the Alexandria database"}, "values": {"sites": {"Co": {"Vzz_1e21_V_per_m2": -0.78, "asymmetry": 0.0, "Vzz_axis": "along ⟨100⟩", "isotope": "59Co", "quadrupole_coupling_size_MHz": 7.91, "highest_NQR_line_MHz": 1.69}, "Fe": {"Vzz_1e21_V_per_m2": 0.0}, "S": {"Vzz_1e21_V_per_m2": -0.08, "asymmetry": 0.0, "isotope": "33S", "quadrupole_coupling_size_MHz": 0.141, "highest_NQR_line_MHz": 0.071}}}, "ground_state": {"method": "r²SCAN", "program": "dft", "energy_above_hull_meV_per_atom": 77, "magnetic_order": "ferrimagnetic"}, "notes_on_the_results": {"notes": ["Among the atoms of Co, Vzz lies along 3 different directions.", "By Löwdin's projections, Co's d orbitals hold 7.68 electrons, and dxy + dx²−y² − (dxz + dyz)/2 − dz² is +0.07, with z along the axis of Vzz. These counts move charge from anions to cations, so they compare only between sites with like neighbours, and to about 0.03 electron. A positive imbalance makes Vzz more positive, but uneven p orbitals, which aren't counted, often outweigh it.", "At S, a coarser mesh of k-points may change the gradient by up to a quarter, or by 0.04 × 10²¹ V/m² where it is small."]}, "run_times": {"this_property": ["r²SCAN single point with electric field gradients (8 atoms, 2,916 k-points, spin-polarised): 56 s on 16 vCPUs (AMD EPYC).", "r²SCAN single point with electric field gradients (8 atoms, 1,372 k-points, spin-polarised): 98 s on 4 vCPUs (AMD EPYC).", "r²SCAN single point (8 atoms, 864 k-points, spin-polarised): 67 s on 4 vCPUs (AMD EPYC).", "Together these used 26 vCPU-minutes."]}}